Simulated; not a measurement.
{"formula": "Co3B7O13I", "space_group": "R3c", "property": "effective masses", "method": {"name": "r²SCAN+U without spin–orbit coupling or phonons, as the bare bands' conductivity masses, averaged over each edge's carriers at 300 K", "program": "The DFT code and BoltzTraP2 26.3.1"}, "notes": ["A carrier's mass is the harmonic mean over directions.", "The distance to the next band is the least at one k-point, among the states within 0.1 eV of the edge.", "The masses are averaged over magnetic domains.", "Spin–orbit coupling on its heavy atoms can change the masses markedly.", "The moments are held in their order, which a real crystal may have lost at 300 K. Another order, even of nearly the same energy, can halve or double a heavy mass.", "These masses can depend strongly on the U, and with the same U two codes differed by a quarter in one of our tests. Real carriers in such a crystal may hop as small polarons, which are left out.", "Coordinates of k are in the reciprocal axes of the conventional cell.", "The remaining notes are on the crystal's structure and ground state.", "In our tests on oxides, the gap in r²SCAN with a U missed measured ones by 0.5 eV on average, and was about as often too wide as too narrow.", "With spin–orbit coupling a gap in r²SCAN+U is usually too narrow, so it needn't be nearer the real one than the gap without.", "r²SCAN+U can choose the wrong magnetic order, or give one to a crystal that really has none.", "With a U, an order of the d orbitals can distort a crystal far more than it really does."], "caution": "Some of these results are doubtful; see the notes after them.", "values": {"electron_mass_mₑ": 29, "electron_masses_by_direction_mₑ": {"in the ab plane": 50, "along c": 16}, "electron_density_of_states_mass_mₑ": 18, "effective_density_of_conduction_states_at_300_K_per_cm3": 1.9e+21, "conduction_bottom_at": "near k = (0.19, 0.13, 0.1)", "distance_to_the_next_conduction_band_of_its_spin_eV": 0.0, "hole_mass_mₑ": 9.1, "hole_masses_by_direction_mₑ": {"in the ab plane": 8.1, "along c": 12}, "hole_density_of_states_mass_mₑ": 14, "effective_density_of_valence_states_at_300_K_per_cm3": 1.3e+21, "valence_top_at": "zone-boundary point k = (0, 0.5, 1)", "distance_to_the_next_valence_band_of_its_spin_eV": 0.01}, "structure": {"cell": {"a": 8.583, "c": 21.198}, "sites": [["Co", "18b", 0.0236, 0.5106, 0], ["B", "6a", 0, 0, 0.1014], ["B", "18b", 0.0026, 0.501, 0.2528], ["B", "18b", 0.1015, 0.2042, 0.4754], ["O", "6a", 0, 0, 0.4932], ["O", "18b", 0.0008, 0.1601, 0.6059], ["O", "18b", 0.0225, 0.2188, 0.9163], ["O", "18b", 0.0248, 0.4378, 0.6915], ["O", "18b", 0.0728, 0.3761, 0.134], ["I", "6a", 0, 0, 0.2573]], "relaxed_in": "r²SCAN+U (U = 2.3 eV on Co)", "starting_structure": "a measured one from the Crystallography Open Database"}, "ground_state": {"method": "r²SCAN+U", "program": "dft", "energy_above_hull_meV_per_atom": 0, "magnetic_order": "antiferromagnetic"}, "notes_on_the_results": {"notes": ["The conduction band comes within 0.02 eV of its bottom at a point near k = (0.2, 0.13, 0.07) too.", "HSE06 puts the conduction bottom at Γ, so the electrons' masses may differ from these.", "HSE06 puts the valence top at Γ, so the holes' masses may differ from these.", "The remaining notes are on the crystal's structure and ground state.", "The crystal's relaxation began in space group F-43c with 48 atoms in the primitive cell, and didn't keep that symmetry.", "The ground state's band edges weren't searched for again with spin–orbit coupling, so its gap with that may be too wide."], "on_the_method": {"known_error": "We have no test on magnets or on bands as narrow as its electrons' and holes', whose masses depend strongly on the functional and the U, and whose real carriers often hop as small polarons."}}, "run_times": {"this_property": ["r²SCAN+U single point with band energies, 9 runs (48 atoms, 108 k-points, spin-polarised): from 2.5 min (bands at 1 k-point) to 10 min (bands at 153 k-points) on 16 vCPUs, summing to 53 min.", "BoltzTraP2, band interpolation and Boltzmann transport (48 atoms, 30 bands, 605 irreducible k-points): 11 s on 4 vCPUs (AMD EPYC).", "Together these used 14 vCPU-hours."]}}